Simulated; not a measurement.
{"material": "amorphous SiO₂/largely crystalline HfO₂ with an oxide layer of 75% Gd and 25% Dy", "family": "dipole layers between amorphous silica and largely crystalline hafnia", "design": {"dopant": "Dy", "codopant": "Gd", "share": 75}, "added_cations_1e14_per_cm2": {"Dy": 1.81, "Gd": 5.44}, "method": "Learned potentials made this structure. NEP89 quenched the two films, and PET-MAD relaxed them, and then, with every mass set to 25 u, melted the middle of the stack at 5000 K, held it at 3200 K for 4.5 ps, cooled it to 1400 K in 9 ps and then to 100 K, and relaxed it. r²SCAN in VASP at 420 eV (PAW, Γ point, dipole correction) then relaxed it for up to 12 steps, towards 0.12 eV/Å. Atoms tagged 0 stayed where the potentials put them, and those tagged 2 moved as one body. A threshold shift is the vacuum step of a blank, which is the same stack with a layer of HfO₂, less this stack's. The learned potential is poor for open 4f shells, so it melted Y in place of Dy, and only the DFT relaxation tells the two apart. There Dy is trivalent, with its 4f electrons held in the core, so their levels are left out of the gap. The learned potential is poor for open 4f shells, so it melted Y in place of Gd, and only the DFT relaxation tells the two apart. There Gd is trivalent, with its 4f electrons held in the core, so their levels are left out of the gap. Our DFT code has no PAW file of Eu, Gd or Yb with 4f in the core, so VASP calculated these cells. The undoped ones are our DFT code's.", "check_against_measurements": "This method missed its check: for six elements, differences between mean shifts were 0.32 V off, where 0.25 was allowed and predicting no change gives 0.44. That supports a large change's direction, and not its size. The other quantities are unchecked. Measured with Dy alone, in other stacks: about −0.25 V from a 1 nm cap, of which an unknown share reached the interface (Van Elshocht et al., Journal of Vacuum Science and Technology B 27, 209, 2009). Measured with Gd alone, in other stacks: about −0.35 V from a cap of unknown dose, though +0.11 V without the gate's silicon overlayer (Caraveo-Frescas et al., Applied Physics Letters, 2012).", "limits": "There is no silicon channel, gate metal or fixed charge, and the layer was put at the interface by hand. The potentials have no explicit long-range electrostatics. PET-MAD's energies favour large dipoles more than r²SCAN's do, so it probably exaggerates differences between layers. The slab's free faces can set its gap. The melt's height is fixed by an assumed volume for each oxide, which the added thickness mostly repeats.", "note": "This is one small glass. Its step scatters from glass to glass by 0.6 to 1.2 V, depending on the layer, so only the mean of many is a prediction. A state's shares are of its weight inside VASP's PAW spheres, and another division would give other shares.", "caution": "Some of these results are doubtful; see the notes after them.", "zero_of_the_shifts": "The blank only adds HfO₂ to HfO₂, which should shift nothing, yet its vacuum step lies 0.26 ± 0.05 V from that of the stack with no layer, for an unknown cause. So the zero of these shifts is unsure by about that much, and those from the blank were mostly more negative than the measured ones.", "threshold_shift_of_all_cells_V": {"mean": -0.475, "standard_error": 0.069, "cells": 128, "mean_from_the_stack_with_no_layer": -0.21}, "r2SCAN": {"vacuum_step_hafnia_less_silica_eV": -0.941, "slab_gap_eV": 4.159, "highest_filled_state_shares": {"O": 0.95, "Si": 0.0, "Hf": 0.05, "Gd": 0.0, "Dy": 0.0}, "lowest_empty_state_shares": {"O": 0.21, "Si": 0.01, "Hf": 0.16, "Gd": 0.59, "Dy": 0.04}, "threshold_shift_V": -0.677, "largest_force_left_eV_per_angstrom": 0.083, "dopants": {"Dy": {"effective_coordination_number": 5.42, "oxygen_bond_angstrom": 2.281, "share_of_its_oxygens_on_Si": 0.33, "share_of_its_oxygens_on_Hf": 0.67}, "Gd": {"effective_coordination_number": 5.4, "oxygen_bond_angstrom": 2.309, "share_of_its_oxygens_on_Si": 0.4, "share_of_its_oxygens_on_Hf": 0.72}}, "Si_O_Si_bridges": 41, "oxygens_on_one_Si": 14, "O_O_bonds": 0}, "structure_from_the_learned_potentials": {"cell_angstrom": [10.5, 10.5, 29.0], "elements": "O O O O Si O Si O O O O O Si O O Si Si Si O Si Si O O O Si O Si O O Si O O O Si O O O O O Si Si O O Si O O O O O Si Si O O O O O O Si Si O Si O O O Si Si O O Si O O Si O O Hf Hf O O O O O O O O O Hf Hf O Hf O Hf Hf Hf Hf O O Hf O Hf O O O O O O O O Hf Hf O Hf Hf Hf O O O Hf O O O O O O Hf O Hf O O O O O O Hf Hf O O O Hf O O O O Hf Hf Gd Dy O Dy O Gd Gd O O O Gd O O O O O O O Gd Gd", "tags": "10110000110111101011100100001110110111110001000101110100000011100101001011211212112221121211122221221211121222221122222121121111121221211112221211111111111111111111", "positions_angstrom": [[4.536, 8.142, 10.035], [8.443, 6.073, 7.786], [7.036, 7.425, 10.858], [3.809, 7.182, 13.038], [9.724, 2.888, 8.267], [2.887, 0.908, 7.972], [4.263, 3.494, 6.939], [10.034, 6.24, 5.776], [2.25, 8.242, 15.691], [2.696, 10.462, 11.798], [4.219, 4.968, 6.272], [9.991, 6.638, 10.184], [3.312, 1.873, 9.226], [3.998, 5.694, 10.709], [2.011, 7.234, 10.33], [7.697, 0.242, 5.797], [3.791, 1.272, 11.922], [8.454, 5.959, 6.152], [9.945, 3.43, 11.773], [2.854, 3.383, 13.715], [9.731, 6.848, 16.23], [3.634, 6.554, 8.134], [2.22, 6.694, 5.97], [0.102, 0.785, 11.609], [1.938, 1.7, 6.885], [7.77, 4.581, 5.562], [6.352, 8.117, 6.056], [4.83, 7.526, 5.912], [7.845, 5.138, 10.251], [4.36, 5.837, 12.281], [5.967, 5.546, 12.374], [3.028, 2.708, 6.183], [8.927, 8.86, 9.004], [9.072, 5.62, 9.261], [8.655, 2.882, 7.08], [9.273, 1.997, 9.612], [5.728, 9.118, 12.215], [9.796, 8.458, 15.986], [4.371, 1.49, 10.404], [9.455, 1.995, 11.254], [7.491, 9.409, 8.44], [9.236, 10.458, 5.353], [0.541, 7.594, 7.871], [1.419, 0.307, 10.777], [6.641, 9.567, 5.324], [3.904, 3.24, 8.532], [10.012, 4.357, 8.902], [6.618, 9.75, 9.756], [6.643, 8.289, 7.639], [3.498, 6.925, 9.738], [7.341, 6.004, 11.555], [0.972, 9.541, 9.878], [7.672, 0.173, 7.431], [0.165, 8.365, 12.17], [0.144, 10.117, 7.638], [0.609, 8.67, 5.469], [5.844, 3.1, 6.768], [0.024, 8.908, 8.719], [0.727, 7.261, 6.27], [7.322, 1.73, 5.245], [0.662, 7.084, 11.295], [2.822, 2.498, 12.379], [10.412, 6.506, 17.705], [1.306, 0.767, 5.713], [0.179, 10.134, 6.008], [5.944, 8.631, 10.732], [0.671, 2.4, 7.686], [8.457, 5.907, 12.719], [3.73, 6.478, 6.537], [7.495, 7.1, 5.51], [3.792, 5.746, 15.927], [7.357, 3.101, 6.151], [7.55, 6.174, 19.511], [10.465, 8.835, 20.122], [7.421, 7.035, 23.327], [5.889, 3.662, 19.532], [4.809, 5.242, 20.143], [8.568, 1.785, 23.755], [4.708, 0.0, 17.912], [8.895, 3.536, 21.942], [2.179, 1.644, 19.566], [4.672, 3.149, 18.015], [3.318, 5.281, 23.753], [0.921, 3.532, 21.749], [0.882, 8.784, 23.708], [0.928, 0.064, 19.582], [9.974, 4.722, 13.27], [8.57, 8.783, 23.755], [8.918, 5.208, 18.539], [6.169, 3.537, 21.743], [0.889, 9.752, 16.292], [5.788, 0.023, 19.623], [3.567, 4.921, 17.742], [7.421, 3.535, 23.329], [3.324, 8.788, 23.752], [6.128, 8.786, 23.696], [4.76, 8.787, 22.222], [3.58, 2.706, 14.951], [10.012, 8.786, 22.233], [3.323, 1.786, 23.751], [10.19, 5.175, 20.034], [3.64, 3.535, 21.934], [2.227, 3.269, 17.262], [5.064, 8.68, 15.545], [8.237, 6.206, 16.508], [3.644, 7.036, 21.942], [5.756, 1.347, 15.845], [4.76, 1.787, 22.222], [7.424, 0.034, 23.328], [0.879, 1.787, 23.71], [10.012, 1.786, 22.234], [2.174, 3.534, 23.332], [8.839, 1.736, 18.299], [3.572, 7.088, 18.347], [8.893, 7.038, 21.937], [6.124, 5.286, 23.699], [2.174, 7.035, 23.333], [6.17, 7.034, 21.741], [0.923, 7.038, 21.748], [4.825, 0.947, 13.069], [3.644, 0.038, 21.935], [9.145, 3.376, 14.513], [10.081, 1.706, 20.027], [2.178, 0.035, 23.334], [1.886, 9.183, 18.29], [5.733, 6.95, 19.423], [0.062, 0.559, 17.716], [5.208, 1.834, 20.128], [7.487, 0.238, 18.659], [0.876, 5.29, 23.7], [4.991, 8.767, 20.131], [8.566, 5.288, 23.752], [4.757, 5.285, 22.224], [3.946, 1.767, 16.66], [6.128, 1.788, 23.696], [2.763, 0.18, 16.246], [2.204, 5.016, 19.255], [1.16, 3.323, 19.351], [8.475, 1.622, 16.386], [8.896, 0.035, 21.943], [0.922, 0.034, 21.753], [6.171, 0.034, 21.742], [3.701, 8.794, 17.208], [10.008, 5.288, 22.228], [6.827, 10.065, 16.468], [1.264, 7.093, 19.464], [10.494, 6.061, 15.034], [9.516, 9.954, 13.209], [0.301, 0.438, 14.8], [0.223, 2.561, 15.808], [2.202, 6.337, 14.484], [1.887, 1.686, 10.045], [1.374, 3.879, 14.216], [0.988, 5.929, 12.414], [4.246, 9.347, 13.602], [10.124, 3.432, 17.882], [7.76, 10.233, 14.503], [7.742, 3.417, 18.854], [6.086, 8.111, 17.74], [5.67, 5.401, 17.868], [8.349, 1.36, 12.277], [3.63, 4.75, 13.263], [7.38, 1.837, 14.32], [5.992, 6.584, 16.14]]}, "structure_after_r2SCAN": {"cell_angstrom": [10.5, 10.5, 29.0], "elements": "O O O O Si O Si O O O O O Si O O Si Si Si O Si Si O O O Si O Si O O Si O O O Si O O O O O Si Si O O Si O O O O O Si Si O O O O O O Si Si O Si O O O Si Si O O Si O O Si O O Hf Hf O O O O O O O O O Hf Hf O Hf O Hf Hf Hf Hf O O Hf O Hf O O O O O O O O Hf Hf O Hf Hf Hf O O O Hf O O O O O O Hf O Hf O O O O O O Hf Hf O O O Hf O O O O Hf Hf Gd Dy O Dy O Gd Gd O O O Gd O O O O O O O Gd Gd", "tags": "10110000110111101011100100001110110111110001000101110100000011100101001011211212112221121211122221221211121222221122222121121111121221211112221211111111111111111111", "positions_angstrom": [[4.49, 8.139, 9.988], [8.443, 6.073, 7.786], [6.982, 7.388, 10.839], [3.752, 7.096, 12.936], [9.724, 2.888, 8.267], [2.887, 0.908, 7.972], [4.263, 3.494, 6.939], [10.034, 6.24, 5.776], [2.146, 8.045, 15.506], [2.755, 10.415, 11.741], [4.219, 4.968, 6.272], [9.936, 6.626, 10.139], [3.326, 1.868, 9.206], [4.028, 5.643, 10.63], [1.988, 7.134, 10.279], [7.697, 0.242, 5.797], [3.882, 1.208, 11.831], [8.454, 5.959, 6.152], [9.851, 3.321, 11.65], [2.851, 3.271, 13.62], [9.597, 6.62, 16.053], [3.634, 6.554, 8.134], [2.22, 6.694, 5.97], [0.121, 0.726, 11.555], [1.938, 1.7, 6.885], [7.77, 4.581, 5.562], [6.352, 8.117, 6.056], [4.83, 7.526, 5.912], [7.781, 5.099, 10.189], [4.338, 5.759, 12.211], [5.943, 5.484, 12.35], [3.028, 2.708, 6.183], [8.929, 8.878, 9.018], [9.035, 5.592, 9.243], [8.655, 2.882, 7.08], [9.263, 1.911, 9.521], [5.61, 9.05, 12.184], [9.646, 8.235, 15.824], [4.427, 1.416, 10.309], [9.428, 1.868, 11.152], [7.491, 9.409, 8.44], [9.236, 10.458, 5.353], [0.541, 7.594, 7.871], [1.46, 0.279, 10.75], [6.641, 9.567, 5.324], [3.904, 3.24, 8.532], [10.012, 4.357, 8.902], [6.603, 9.723, 9.756], [6.643, 8.289, 7.639], [3.487, 6.893, 9.715], [7.295, 5.952, 11.507], [1.01, 9.504, 9.862], [7.672, 0.173, 7.431], [0.224, 8.216, 12.14], [0.144, 10.117, 7.638], [0.609, 8.67, 5.469], [5.844, 3.1, 6.768], [0.024, 8.908, 8.719], [0.727, 7.261, 6.27], [7.322, 1.73, 5.245], [0.65, 6.947, 11.228], [2.885, 2.402, 12.277], [10.285, 6.255, 17.5], [1.306, 0.767, 5.713], [0.179, 10.134, 6.008], [5.89, 8.601, 10.703], [0.671, 2.4, 7.686], [8.431, 5.826, 12.642], [3.73, 6.478, 6.537], [7.495, 7.1, 5.51], [3.626, 5.496, 15.75], [7.357, 3.101, 6.151], [7.291, 5.506, 19.322], [10.328, 8.578, 19.804], [7.306, 6.76, 22.988], [5.857, 3.457, 19.238], [4.634, 4.957, 19.806], [8.454, 1.51, 23.416], [4.542, -0.284, 17.696], [8.78, 3.261, 21.603], [2.062, 1.365, 19.283], [4.592, 2.886, 17.76], [3.204, 5.006, 23.413], [0.807, 3.257, 21.41], [0.768, 8.509, 23.368], [0.814, -0.188, 19.297], [9.889, 4.566, 13.168], [8.456, 8.508, 23.416], [8.794, 4.858, 18.251], [6.055, 3.262, 21.403], [0.782, 9.514, 16.052], [5.696, -0.229, 19.341], [3.472, 4.634, 17.536], [7.307, 3.26, 22.989], [3.21, 8.513, 23.412], [6.014, 8.511, 23.357], [4.646, 8.512, 21.883], [3.594, 2.579, 14.838], [9.898, 8.51, 21.894], [3.209, 1.51, 23.412], [10.071, 4.892, 19.734], [3.526, 3.26, 21.595], [2.111, 2.995, 17.082], [4.949, 8.396, 15.423], [8.136, 5.901, 16.317], [3.53, 6.76, 21.603], [5.603, 0.921, 15.636], [4.646, 1.512, 21.882], [7.31, -0.241, 22.989], [0.765, 1.511, 23.371], [9.897, 1.511, 21.895], [2.059, 3.258, 22.993], [8.73, 1.437, 18.005], [3.533, 6.839, 18.118], [8.779, 6.763, 21.598], [6.009, 5.011, 23.36], [2.059, 6.76, 22.993], [6.056, 6.758, 21.401], [0.808, 6.763, 21.409], [4.967, 0.936, 12.944], [3.529, -0.237, 21.596], [9.045, 3.183, 14.317], [9.971, 1.432, 19.722], [2.064, -0.24, 22.994], [1.772, 8.937, 18.024], [5.628, 6.658, 19.133], [-0.018, 0.324, 17.424], [5.162, 1.586, 19.817], [7.398, -0.034, 18.401], [0.762, 5.014, 23.361], [4.911, 8.495, 19.817], [8.452, 5.013, 23.412], [4.643, 5.01, 21.885], [3.871, 1.481, 16.48], [6.013, 1.513, 23.356], [2.642, -0.025, 15.92], [2.077, 4.766, 18.998], [1.059, 3.062, 19.056], [8.348, 1.287, 16.111], [8.782, -0.24, 21.603], [0.808, -0.241, 21.413], [6.057, -0.241, 21.403], [3.567, 8.536, 17.019], [9.893, 5.013, 21.888], [6.856, 9.706, 16.239], [1.145, 6.822, 19.187], [10.38, 5.86, 14.854], [9.431, 9.779, 12.997], [0.184, 0.169, 14.56], [0.14, 2.284, 15.568], [2.091, 6.185, 14.304], [1.911, 1.67, 10.03], [1.333, 3.704, 14.057], [0.922, 5.721, 12.265], [4.113, 9.293, 13.595], [10.004, 3.167, 17.61], [7.646, 9.95, 14.206], [7.63, 3.071, 18.448], [6.179, 7.77, 17.525], [5.543, 5.119, 17.561], [8.294, 1.155, 12.068], [3.609, 4.643, 13.148], [7.151, 1.558, 14.05], [5.871, 6.291, 15.834]]}, "notes_on_the_results": {"known_limit": "Where our DFT code holds a lanthanide's 4f shell in the core, it uses pslibrary's PAW files with an added f projector. That projector was set by agreement with VASP, so a repeat in VASP isn't wholly independent. "}, "run_times": ["melt and quench of 2 cells with the learned potential PET-MAD, 64 runs (164 atoms): 1,963 to 4,196 s each on 4 vCPUs (AMD EPYC, Intel Xeon).", "r²SCAN relaxation in VASP, 128 runs (164 atoms): 984 to 3,728 s each on 16 vCPUs (AMD EPYC, Intel Xeon).", "HSE06 single point in VASP, 4 runs (164 atoms): 1,331 to 1,927 s each on 16 vCPUs (AMD EPYC, Intel Xeon)."]}